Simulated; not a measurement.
{"material": "amorphous Hf₄₉Al₂₉Zr₂₂ oxynitride with 45% N", "nominal_atomic_percent": {"Al": 11.53, "Hf": 19.49, "N": 27.1, "O": 33.12, "Zr": 8.75}, "how_its_cells_were_made": "The learned potential PET-MAD-S 1.6 cooled 6 melts of about 103 atoms (starting temperature 4300 to 4500 K) at 94 to 99 K/ps, with its pressure corrected to DFT's, to 45% of their starting temperature, and then to 300 K in a few ps. VASP, in r²SCAN+rVV10 without spin, then relaxed each glass's atoms and volume at 0 K. Springs kept the hot anions from pairing. So fast a quench leaves more disorder than a real glass has, and the composition may really crystallise or unmix.", "cell": "Number 5 of 6. One cell's values scatter about the glass's.", "atoms_in_the_cell": {"Al": 12, "Hf": 20, "N": 28, "O": 34, "Zr": 9}, "structure": {"method": "A learned potential's quench, last relaxed in r²SCAN+rVV10 by our DFT code.", "cubic_cell_side_angstrom": 10.852, "positions_angstrom": {"Al": [[4.28, 9.29, 8.33], [2.32, 9.07, 3.66], [3.73, 6.33, 9.73], [2.14, 3.36, 6.36], [9.76, 4.63, 4.78], [4.86, 10.17, 5.12], [10.14, 9.05, 4.54], [2.42, 6.96, 1.6], [2.77, 9.87, 0.59], [7.65, 9.67, 7.91], [8.25, 1.62, 7.01], [0.92, 9.02, 7.14]], "Hf": [[9.0, 5.35, 10.37], [10.26, 1.7, 4.48], [2.55, 2.4, 9.16], [7.7, 3.71, 2.84], [5.37, 1.8, 6.37], [3.71, 3.93, 1.2], [6.52, 7.07, 8.4], [7.02, 4.41, 6.35], [9.74, 6.86, 7.3], [10.09, 3.74, 7.66], [5.81, 3.58, 9.35], [9.87, 6.64, 2.22], [5.21, 8.65, 2.42], [7.81, 9.24, 0.3], [1.17, 4.97, 9.84], [4.08, 5.79, 7.04], [6.26, 5.96, 1.08], [10.65, 10.63, 1.61], [7.34, 0.01, 3.51], [1.3, 6.3, 5.1]], "N": [[4.84, 5.18, 10.66], [10.5, 6.25, 9.12], [2.18, 6.76, 10.59], [2.81, 4.92, 5.61], [5.79, 4.12, 2.23], [1.87, 3.38, 0.15], [3.19, 5.52, 2.37], [0.1, 8.0, 5.9], [5.78, 5.1, 7.92], [3.18, 8.69, 1.98], [6.78, 2.64, 7.55], [1.19, 3.47, 8.04], [6.14, 10.49, 1.72], [3.11, 10.52, 4.56], [9.21, 2.84, 5.96], [6.13, 9.14, 4.28], [1.43, 1.97, 5.24], [5.82, 6.74, 3.01], [8.62, 10.2, 9.51], [4.36, 7.41, 8.32], [7.98, 5.14, 4.52], [0.53, 1.4, 2.61], [9.34, 7.97, 0.66], [10.65, 5.22, 0.81], [7.9, 7.9, 7.08], [3.51, 2.24, 7.19], [10.42, 1.16, 0.04], [10.67, 5.25, 6.29]], "O": [[0.4, 10.71, 6.88], [5.57, 6.16, 5.6], [7.88, 1.88, 3.63], [5.69, 0.82, 4.64], [2.68, 7.64, 4.57], [3.22, 0.58, 1.37], [0.76, 7.51, 1.84], [8.75, 2.83, 1.26], [1.84, 0.65, 8.87], [4.3, 2.49, 10.33], [4.64, 10.57, 6.89], [8.18, 5.48, 1.58], [10.02, 3.46, 3.43], [8.46, 5.17, 7.78], [3.02, 5.06, 8.67], [8.68, 10.42, 1.78], [6.14, 9.18, 8.75], [9.96, 3.62, 9.78], [6.09, 8.05, 0.74], [7.53, 0.09, 6.73], [0.61, 9.55, 3.42], [5.5, 3.51, 5.29], [7.39, 6.64, 10.09], [3.96, 10.01, 10.07], [0.06, 8.8, 8.65], [6.56, 1.47, 10.15], [1.06, 9.76, 0.17], [7.47, 3.92, 10.21], [8.93, 7.94, 3.78], [2.6, 9.3, 7.43], [9.32, 10.66, 4.46], [9.44, 1.65, 8.33], [0.01, 5.76, 3.75], [3.53, 2.97, 3.05]], "Zr": [[10.84, 3.05, 1.24], [10.64, 0.06, 9.08], [2.48, 1.37, 3.38], [0.28, 7.8, 10.51], [2.39, 0.45, 6.59], [5.07, 0.59, 0.28], [7.07, 7.24, 4.59], [4.57, 5.03, 3.84], [8.54, 1.95, 10.3]]}}, "density": {"method": "The volume that VASP's r²SCAN+rVV10 gave after the learned potential's quench.", "known_error": "It was 4% from the measured density (root mean square) in 45 oxide glasses and dense films.", "g_per_cm3": 7.34}, "thermal_conductivity": {"method": "Calculated by the harmonic theory of Allen and Feldman, in r²SCAN+rVV10 without spin, by our plane-wave PAW DFT code. That relaxed the cell's atoms again at its volume, to 0.003 eV/Å, and found its force constants by perturbation theory, at 500 eV and Γ. They were interpolated to 4×4×4 wavevectors, with the long-ranged forces of the Born charges. A mode's diffusivity sums its couplings to the others by the heat flux, and we gave that sum's delta function a Gaussian's standard deviation of 1.2 meV, which is four spacings of the lower half of the modes. The modes have Bose–Einstein statistics, and the structure is frozen at every temperature. Anharmonicity, the long free paths of sound waves, any electrons' heat and a film's interfaces are left out.", "known_error": "It usually reads low, and it failed its check on films. For about 55 bulk oxide glasses at room temperature, it gave a median 0.8 of the measured value, and 0.65 to 1.1 for eight in ten. About a quarter of those were measured as diffusivities, which we multiplied by our own heat capacities. For 19 oxide and nitride films the median was 0.8 too, but that range was 0.5 to 1.6, and it predicted the changes between one laboratory's films no better than assuming none. In–Zn and In–Ga–Zn oxides read 0.45 to 0.75, and no oxide of Hf or Zr could be checked. Other temperatures are nearly unchecked, and the cold values can be much lower still, as Si₃N₄'s was at 100 K.", "at_300_k_w_per_m_k": 0.814, "along_x_y_and_z_at_300_k_w_per_m_k": [0.825, 0.81, 0.806], "by_temperature_w_per_m_k": {"100 K": 0.375, "150 K": 0.53, "200 K": 0.653, "250 K": 0.746, "300 K": 0.814, "400 K": 0.902, "500 K": 0.952, "600 K": 0.982}}, "dielectric_response": {"method": "Perturbation theory in r²SCAN+rVV10 by our DFT code, on a shifted 2×2×2 mesh, with the ions' part from the harmonic modes at Γ. One soft mode can dominate that part in a cell.", "known_error": "These weren't themselves checked against measurements. In 356 oxide cells both constants were a median 2% above those of a method in VASP, whose static constant erred by about 25% against measured oxides. That one was 1.6 to 1.8 times too high for five of nine films with much La or Zr, and only 0.4 to 0.6 of the four highest measured constants, those of Nb₂O₅, SrTa₂O₆, LaLuO₃ and a bismuth borate.", "electronic_dielectric_constant": 5.35, "static_dielectric_constant": 21.3, "mean_born_charges_e": {"Al": 2.84, "Hf": 4.67, "N": -3.09, "O": -2.53, "Zr": 4.98}}, "run_times": ["r²SCAN+rVV10 relaxation, perturbation theory with a field and Allen–Feldman sums in our DFT code (103 atoms): 754 s on 16 vCPUs (AMD EPYC)."]}